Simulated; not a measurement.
{"formula": "BaSbO2F", "space_group": "Cmcm", "property": "point defect", "of": {"defect": "F vacancy"}, "method": {"name": "DD-RSH-CAM supercell at one k-point, with the atoms held where r²SCAN left them after a search in PBEsol, and corrected for its size", "program": "VASP 6.6.1, with our DFT code for the band gap and the permittivities, and pydefect 0.10.1 for the correction", "known_error": "Seven anion vacancies' levels were 0.2 eV from measured ones on average."}, "notes": ["Charges from +1 to −1 were calculated, in a supercell of 60 atoms whose images lie 10.7 Å apart. There, at one mean-value k-point, away from Γ, VASP relaxed seven defect structures with PBEsol, and then, with r²SCAN, the best at each charge that the defect held. A relaxation stops, often at its first step in the second functional, once it is predicted to gain under 4 meV more in the first or 8 meV in the second, and that gain is counted. One that runs out of steps may have up to 50 meV left. The size correction (after Kumagai and Oba) uses a static permittivity taken as 13 to 200 by axis. In our DFT code's perturbation theory with r²SCAN a polar vibration is too near zero in frequency to fix the permittivity, and that vibration is taken as real and very soft.", "VASP then ran DD-RSH-CAM on three of the defect's structures and on the perfect cell, with the atoms held. Those are the states that were stable in r²SCAN or might become so, and the hybrid hasn't tested any other charge. The valence-band top is the perfect cell's highest level, moved by r²SCAN's step from its k-point to the true top, and the gap of 5.3 eV is DD-RSH-CAM's by our DFT code. These values leave out spin–orbit coupling, which hardly changes the ground state's gap. DD-RSH-CAM's share of exact exchange falls from 100% at short range to 29% at long range, which is the inverse of the crystal's electronic permittivity, and is half way between at 0.4 Å.", "In our tests on nine oxides of Zn, Cd or main-group metals, DD-RSH-CAM's gap was always wider than the measured one, by 0.7 eV on average. So this gap may be too wide, and levels may lie nearer one edge or both than is given.", "The remaining notes are on the crystal's structure and ground state.", "The gap in r²SCAN is typically 20 to 30% too narrow, by our tests."], "caution": "Some of these results are doubtful; see the notes after them.", "structure": {"cell": {"a": 5.56, "b": 12.583, "c": 5.328}, "sites": [["Ba", "4c", 0, 0.1456, 0.25], ["Sb", "4c", 0, 0.4282, 0.25], ["O", "8e", 0.2735, 0, 0], ["F", "4c", 0, 0.7573, 0.25]], "relaxed_in": "r²SCAN", "starting_structure": "a calculated one from the Open Quantum Materials Database"}, "values": {"host_band_gap_eV": 5.34, "stable_charges": [1, 0, -1], "transition_levels": [{"charges": "+1/0", "above_valence_band_eV": 3.98, "below_conduction_band_eV": 1.36}, {"charges": "0/-1", "above_valence_band_eV": 4.81, "below_conduction_band_eV": 0.53}]}, "ground_state": {"method": "r²SCAN", "program": "our DFT code", "energy_above_hull_meV_per_atom": 86, "magnetic_order": "none"}, "notes_on_the_results": {"notes": ["As the Fermi level rises through the gap, the defect's charge goes from +1 to 0, then −1. (+1/0) lies 3.98 eV above the valence-band top and 1.36 eV below the conduction-band bottom. (0/−1) lies 4.81 eV above the valence-band top and 0.53 eV below the conduction-band bottom.", "Counting from the valence-band top, the study from r²SCAN's energies, in HSE06's gap of 4.0 eV, has (+1/0) at 2.89 eV; (0/−1) at 3.54 eV. That puts (+1/0) 1.12 eV and (0/−1) 0.47 eV below HSE06's conduction-band bottom. Not all of that study's levels are settled.", "At a charge of +1, its 4 nearest Ba (at first 2.93 to 3.12 Å away) move about 0.2 Å outwards, and its 4 nearest Sb (at first 3.51 to 3.54 Å away) move about 0.05 Å inwards. At a charge of 0, with one unpaired electron and 54% of the atoms' spin on four Ba and two Sb, its 4 nearest Ba (at first 2.93 to 3.12 Å away) move about 0.15 Å outwards, and its 4 nearest Sb (at first 3.51 to 3.54 Å away) move about 0.1 Å inwards. At a charge of −1, its 4 nearest Ba (at first 2.93 to 3.12 Å away) move about 0.1 Å outwards, and its 4 nearest Sb (at first 3.51 to 3.54 Å away) move about 0.1 Å inwards."]}, "run_times": {"this_property": ["Our DFT code, r²SCAN DFPT permittivity and Born charges with their ground state (10 atoms, 48 k-points, further k-points of its own for the field's response): 11 s on 16 vCPUs (AMD EPYC).", "Our DFT code, RPA@r²SCAN dielectric matrix at one q-point with its ground state (10 atoms, 4 k-points, 778 empty bands, 150 eV screening cutoff): 18 s on 16 vCPUs (Intel Xeon).", "Our DFT code, DD-RSH-CAM single point (10 atoms, 36 k-points): 39 s on 16 vCPUs (Intel Xeon).", "Our DFT code, DD-RSH-CAM's screened stand-in single point with band energies (10 atoms, 36 k-points, bands at 2 k-points): 62 s on 16 vCPUs (Intel Xeon).", "Our DFT code, r²SCAN single point (10 atoms, 48 k-points): 17 s on 4 vCPUs (Intel Xeon).", "Our DFT code, HSE06 single point with band energies (10 atoms, 36 k-points, bands at 2 k-points): 81 s on 16 vCPUs (Intel Xeon).", "Our DFT code, r²SCAN single point with band energies (10 atoms, 162 k-points, bands at 4 k-points): 19 s on 4 vCPUs (Intel Xeon).", "Our DFT code, r²SCAN DFPT Γ-point phonons, permittivity and Born charges with their ground state (10 atoms, 48 k-points, further k-points of its own for the field's response): 20 s on 16 vCPUs (Intel Xeon).", "pydefect, finite-size charge corrections, 8 runs: 2 to 3 s each on 4 vCPUs, summing to 22 s.", "Its runs, timed or not, include those on the perfect crystal, and the semilocal search for the defect's structures."]}}